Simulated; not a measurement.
{"formula": "MgSn2O3", "space_group": "Pnma", "property": "point defect", "of": {"defect": "Mg on Sn's site", "site": ["Sn", "4c", 0.2677, 0.25, 0.5037]}, "method": {"name": "HSE06 supercell at one k-point, with the atoms held where r²SCAN left them after a search in PBEsol, and corrected for its size", "program": "VASP 6.6.1, with our DFT code for the band gap and the permittivities, and pydefect 0.10.1 for the correction"}, "notes": ["VASP then ran HSE06 on three of the defect's structures and on the perfect cell, with the atoms held. Those are the states that were stable in r²SCAN or might become so, and the hybrid hasn't tested any other charge. The valence-band top is the perfect cell's highest level, moved by r²SCAN's step from its k-point to the true top, and the gap of 1.6 eV is HSE06's by our DFT code. These values leave out spin–orbit coupling, which hardly changes the ground state's gap.", "An electron that might trap itself beside it wasn't sought. This Mg has its usual valence at a charge of 0, so at −2 the last electrons may be trapped on the host's atoms beside it. Only the nearest neighbours are listed, so longer bonds may be left out.", "The remaining notes are on the crystal's structure and ground state.", "The gap in r²SCAN is typically 20 to 30% too narrow, by our tests."], "caution": "Some of these results are doubtful; see the notes after them.", "structure": {"cell": {"a": 6.298, "b": 3.62, "c": 16.485}, "sites": [["Mg", "4c", 0.2205, 0.25, 0.1681], ["Sn", "4c", 0.2677, 0.25, 0.5037], ["Sn", "4c", 0.3571, 0.25, 0.8326], ["O", "4c", 0.0409, 0.25, 0.2675], ["O", "4c", 0.088, 0.25, 0.0513], ["O", "4c", 0.1771, 0.25, 0.6346]], "relaxed_in": "r²SCAN", "starting_structure": "a calculated one from the Open Quantum Materials Database"}, "values": {"host_band_gap_eV": 1.62, "stable_charges": [0, -2], "further_charges_may_be_stable": true, "transition_levels": [{"charges": "0/-2", "above_valence_band_eV": 1.37, "below_conduction_band_eV": 0.26}]}, "ground_state": {"method": "r²SCAN", "program": "our DFT code", "energy_above_hull_meV_per_atom": 101, "magnetic_order": "none"}, "notes_on_the_results": {"notes": ["Charges from +2 to −2 were calculated, in a supercell of 96 atoms whose images lie 9.6 Å apart. There, at one mean-value k-point, away from Γ, VASP relaxed 17 defect structures with PBEsol, and then, with r²SCAN, the best at each charge that the defect held. A relaxation stops, often at its first step in the second functional, once it is predicted to gain under 4 meV more in the first or 8 meV in the second, and that gain is counted. One that runs out of steps may have up to 50 meV left. The size correction (after Kumagai and Oba) uses a static permittivity of 12 to 20 by axis. Of two sites it is on the one that is lowest at a charge of 0, by 0.15 eV in PBEsol. Its other charges were started only there, and on another site its levels may differ.", "As the Fermi level rises through the gap, the defect's charge goes from 0 to −2. (0/−2) lies 1.37 eV above the valence-band top and 0.26 eV below the conduction-band bottom. It takes more than one electron at once, but there the charge −1 lies 0.06 eV higher, so near that a negative U isn't shown. No positive state was found to be stable in the gap.", "Counting from the valence-band top, the study from r²SCAN's energies, in the same gap, has (0/−2) at 1.33 eV.", "At a charge of 0, it has 4 O at 1.98 to 2.01 Å, where Sn had 4 O at 2.17 to 2.23 Å, and lies 0.7 Å off the site. At a charge of −2, it has 4 O at 2.03 to 2.07 Å, where Sn had 4 O at 2.17 to 2.23 Å, and lies 0.4 Å off the site.", "That near the conduction-band bottom, and at so high a charge, (0/−2) may not lie in the gap at all, given the error of the correction for the cell's size."], "on_the_method": {"known_error": "This sort of defect wasn't checked systematically, but donors' levels deeper than 0.1 eV were 0.3 eV from measured ones on average, and anion vacancies' 0.5 eV."}}, "run_times": {"this_property": ["Our DFT code, r²SCAN single point (24 atoms, 30 k-points): 14 s on 4 vCPUs (AMD EPYC).", "Our DFT code, HSE06 single point with band energies (24 atoms, 64 k-points, bands at 1 k-point): 2.7 min on 32 vCPUs (AMD EPYC).", "Our DFT code, r²SCAN single point with band energies (24 atoms, 64 k-points, bands at 4 k-points): 30 s on 4 vCPUs (AMD EPYC).", "Our DFT code, r²SCAN DFPT Γ-point phonons, permittivity and Born charges with their ground state (24 atoms, 48 k-points, 231-point k-mesh for the density and further k-points of its own for the field's response): 4.8 min on 16 vCPUs (AMD EPYC).", "pydefect, finite-size charge corrections, 18 runs: 2 to 4 s each on 4 vCPUs, summing to 46 s.", "Its runs, timed or not, include those on the perfect crystal, and the semilocal search for the defect's structures."]}}